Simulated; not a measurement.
{"formula": "Ba2YMnTe5", "space_group": "Cmc2_1", "property": "orbital make-up of the electronic states", "method": {"name": "r²SCAN+rVV10, with Löwdin's projections of the states", "program": "our DFT code", "known_error": "In our tests on 61 crystals, our DFT code and VASP agreed within 0.05 eV on a centre and 1 point on a share nine times in ten, but another choice of orbitals often changes a share by 10 to 60% of itself, and typically moves a centre by 0.1 eV, or by 0.3 for an early metal's d and 0.7 for a metal's p."}, "notes": ["Our DFT code projects the states on free atoms' orbitals, made orthogonal by Löwdin's method, and our own script averages over energy, so counts and shares are approximate.", "A shell's centre is the mean energy of the middle 80% of its filled states, over all its element's atoms, and its marks are the means around their 10% and 90% points. Its count includes its share of the bonds, so a formally empty shell has one too.", "Energies are from the Fermi level, and states are counted down to −12 eV, or −17 for Ba 5p, Y 4d, Te 5s and Te 5p. A shell may have gaps between its marks, so its centre is a mean and needn't be a level. Weight in a distant band can pull a mark far out, and the centre too.", "Densities of states are of both spins, and are converged to about 5%, except beside narrow peaks and in dips. Those at the Fermi level are averaged over about 0.1 eV, so beside a steep edge they take in its tail.", "The rest of the states lies in shells that aren't named, such as most elements' outer s, or in no orbital, as between the atoms. Most metals' empty p shells aren't projected on, so their neighbours' counts and shares take in part of that weight.", "The empty d shell of Ba is projected on for the shares, and not for the counts.", "The d shells of Ba and Y are wide enough to take in part of the neighbours' states, so their weight in the filled states and at the Fermi level can be too high.", "These states are calculated without spin–orbit coupling, which would split Ba 5p and Te 5p.", "The remaining notes are on the crystal's structure and ground state.", "r²SCAN+rVV10 can give a metal moments that are too large, or that the real one lacks, and can choose the wrong order."], "values": {"filled_shells": {"Ba 5p": {"electrons_per_atom": 6.0, "centre_eV": -12.86, "lower_mark_eV": -13.0, "upper_mark_eV": -12.3}, "Y 4d": {"electrons_per_atom": 1.9, "centre_eV": null, "lower_mark_eV": null, "upper_mark_eV": -0.9}, "Mn 3d": {"electrons_per_atom": 5.4, "centre_eV": -3.07, "lower_mark_eV": -3.8, "upper_mark_eV": -1.2}, "Te 5s": {"electrons_per_atom": 1.8, "centre_eV": -10.18, "lower_mark_eV": -11.0, "upper_mark_eV": -9.1}, "Te 5p": {"electrons_per_atom": 4.9, "centre_eV": -1.72, "lower_mark_eV": -3.3, "upper_mark_eV": -0.6}}, "states_at_the_fermi_level_per_eV_per_atom": 0.33, "mean_states_per_eV_per_atom_in_ranges_from_the_fermi_level": {"−1.5 to 0 eV": 0.99, "−0.3 to 0 eV": 0.37, "0 to 0.3 eV": 0.23, "0 to 1.5 eV": 0.075}, "shares_at_the_fermi_level_percent": {"Te 5p": 80, "Mn 3d": 10, "Ba 5d": 4, "Y 4d": 3, "the rest": 3}, "states_at_the_fermi_level_per_eV_per_atom_of_its_element": {"Ba 5d": 0.055, "Y 4d": 0.074, "Mn 3d": 0.29, "Te 5s": 0.002, "Te 5p": 0.47}}, "structure": {"cell": {"a": 4.552, "b": 19.727, "c": 14.041}, "sites": [["Ba", "4a", 0, 0.1222, 0], ["Ba", "4a", 0, 0.1248, 0.3576], ["Y", "4a", 0, 0.1965, 0.6918], ["Mn", "4a", 0, 0.4412, 0.0926], ["Te", "4a", 0, 0.0345, 0.6892], ["Te", "4a", 0, 0.3048, 0.337], ["Te", "4a", 0, 0.3097, 0.0373], ["Te", "4a", 0, 0.3477, 0.6784], ["Te", "4a", 0, 0.5002, 0.9256]], "relaxed_in": "r²SCAN+rVV10", "starting_structure": "a calculated one from the Alexandria database"}, "ground_state": {"method": "r²SCAN+rVV10", "program": "our DFT code", "energy_above_hull_meV_per_atom": 41, "magnetic_order": "ferromagnetic"}, "notes_on_the_results": {"notes": ["Part of Y 4d lies far down, among the s bands, which pull its lower mark down to −8.8 eV, and can pull its centre too, which comes out at −2.41 eV, so neither is given as a value.", "Within 1.5 eV of the Fermi level the density of states, per eV and atom and averaged over about 0.1 eV, is highest (1.52) at −1.25 eV. It stays above half of that from −2.28 to −0.43 eV, which reaches beyond those 1.5 eV. Unaveraged, it is under 0.002, as in a gap or a very light band, from about +0.83 to +1.43 eV."]}, "run_times": {"this_property": ["Our DFT code, r²SCAN+rVV10 single point with density of states, 2 runs (18 atoms, 192 k-points, 1,125-point k-mesh for the density of states, spin-polarised): 10 to 14 min each on 16 vCPUs (AMD EPYC).", "Of these, the runs added for the analysis of the shells (methods run: r²SCAN+rVV10) used 3.6 vCPU-hours.", "Of these, the runs added for the analysis of the Fermi level (methods run: r²SCAN+rVV10) used 2.7 vCPU-hours.", "A calculation may also rest on runs that weren't added for it."]}}